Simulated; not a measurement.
{"formula": "AgNO3", "space_group": "R3m", "property": "dielectric response", "method": {"name": "r²SCAN perturbation theory, at 0 K", "program": "dft"}, "notes": ["The indices and the reflectance, at normal incidence, hold well below the gap and above the vibrations, and the polarisability is by Clausius and Mossotti's relation. A single permittivity is a mean over directions, and the single index and the reflectance follow from the mean electronic permittivity. The principal indices are listed lowest first, and the birefringence is their spread.", "Tensors have x along a and y in the plane of a and b, and a Born tensor is that of the atom at its site's listed position, with a row for each direction of the field.", "The listed frequencies are harmonic, at Γ and transverse, with each degenerate set given once, and a negative one is imaginary. Stability away from Γ wasn't calculated.", "The remaining notes are on the crystal's structure and ground state.", "A real form can lie above another if it is made at high pressure or temperature. DFT can also misrank two forms, as r²SCAN puts rutile above anatase, and hcp Co above bcc.", "r²SCAN puts Cu's and Ag's filled d levels too high, so such a compound's gap is typically 0.8 to 1.5 eV too narrow, and can close."], "values": {"static_permittivity": null, "electronic_permittivity": 3.3, "ionic_permittivity": null, "refractive_index": 1.82, "principal_refractive_indices": [1.588, 1.919, 1.919], "birefringence": 0.33, "reflectance_below_the_gap": 0.084, "electronic_polarisability_Å3_per_formula_unit": 6.32, "static_permittivity_tensor": null, "electronic_permittivity_tensor": [[3.68, 0, 0], [0, 3.68, 0], [0, 0, 2.52]], "born_charges_e": [{"site": "Ag", "mean": 1.4, "tensor": [[1.57, 0, 0], [0, 1.57, 0], [0, 0, 1.08]]}, {"site": "N", "mean": 2.14, "tensor": [[3.22, 0, 0], [0, 3.22, 0], [0, 0, -0.03]]}, {"site": "O", "mean": -1.18, "tensor": [[-1.92, 0.56, 0], [0.56, -1.27, 0], [0.04, -0.02, -0.35]]}], "infrared_active_frequencies_cm-1": [85, 118, 180, 716, 802, 1076, 1331], "permittivity_that_each_adds": null, "other_optical_frequencies_cm-1": [-132], "highest_polar_longitudinal_frequency_cm-1": 1430}, "measured": ["Measured on AgNO3 (Pbca): refractive index 1.744 (293 K).", "Measured on AgNO3 (Pbca): refractive index 1.729 (at 589 nm)."], "structure": {"cell": {"a": 5.087, "c": 8.172}, "sites": [["Ag", "3a", 0, 0, 0], ["N", "3a", 0, 0, 0.4203], ["O", "9b", 0.1423, 0.8577, 0.4179]], "relaxed_in": "r²SCAN", "starting_structure": "a calculated one from the Materials Project"}, "ground_state": {"method": "r²SCAN", "program": "dft", "energy_above_hull_meV_per_atom": 24, "magnetic_order": "none"}, "notes_on_the_results": {"notes": ["The static permittivity is too unsure to count as a result. A vibration at Γ is imaginary, at 132i cm⁻¹, so in r²SCAN the crystal would distort, unless zero-point motion or heat holds it. The ions' response holds only at a minimum. Moving the atoms along the vibration at 132i cm⁻¹ would lower the space group to R3. As calculated, the static permittivity would be 8.18 in the plane of a and b and 5.83 along c, with a mean of 7.40.", "The lowest optical vibration's kinetic energy is 100% O, and the highest one's 72% N and 28% O.", "The remaining notes are on the crystal's structure and ground state.", "The crystal lies 24 meV per atom above another structure of this formula, one from the Materials Project in space group Pbca."], "on_the_method": {"known_error": "In our tests against measurements, in r²SCAN, electronic permittivities under 5, in transition metals' compounds, were typically 10% off (4 crystals)."}}, "run_times": {"this_property": ["r²SCAN DFPT Γ-point phonons, permittivity and Born charges with their ground state (5 atoms, 7×7×7 k-mesh, further k-points of its own for the field's response): 12 s on 16 vCPUs (AMD EPYC)."]}}